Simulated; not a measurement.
{"formula": "MgRhSi2", "space_group": "Cmcm", "property": "optical response and colour of a metal", "method": {"name": "r²SCAN", "program": "dft", "known_error": "In our tests on 21 metals, its reflectance near 633 nm missed the measured one by 4 percentage points in the median, but by 19 to 28 in copper, TiN and AuAl₂, and in an earlier test by 38 in VN."}, "notes": ["The spectrum is that of independent particles, without local fields or spin–orbit coupling. The free electrons' damping isn't calculated, but taken as 0.1 eV. The transitions between bands are smeared by 0.1 eV, and their lifetimes, which would smooth peaks and dips, are left out.", "A reflectance is a flat surface's at normal incidence, and the colour is that of its mirror reflection in daylight. They and ε are means over polarisations. The film is free-standing and has that mean ε, and the sunlight is AM1.5G. The sphere is far smaller than the wavelength, and a value for a range is a mean over photon energy. The dip is the lowest clear local minimum from 390 to 750 nm, and its place is only rough.", "The lowest plasmon is taken as the first energy at which ε₁ rises through zero with an ε₂ under 2, or under 5 if that zero is sharp. The strongest peak of energy loss can lie far higher. Over 8 eV ε₁ often grazes zero, so the plasmon can be many eV wide, and another zero could have counted. Its energy hasn't been tested against measurement."], "values": {"unscreened_plasma_energy_of_free_electrons_eV": 4.8, "least_unscreened_plasma_energy_over_polarisations_eV": 3.84, "polarisation_of_plasmon_and_onset": "along c", "lowest_plasmon_eV": 19.0, "interband_onset_eV": null, "reflectance_percent": {"450 nm": 49, "550 nm": 48, "633 nm": 46, "650 nm": 46}, "permittivity_at_633_nm": {"ε1": 7.7, "ε2": 17}, "dip_in_reflectance": {"wavelength_nm": 620, "reflectance_percent": 46}, "interband_ε2": {"0.5 eV": 24, "0.75 eV": 20, "1 eV": 14, "1.25 eV": 15, "1.5 eV": 15, "2 eV": 16, "3 eV": 16, "5 eV": 9.5}, "colour_CIELAB": {"L*": 75, "a*": -2, "b*": -1, "C*": 3}, "sunlight_absorbed_by_an_opaque_piece_percent": 48, "daylight_through_a_10_nm_film_percent": 24, "width_of_hyperbolic_range_eV": 0.0, "absorption_of_a_small_sphere_in_water_um2_per_um3": {"400 to 700 nm": 12, "700 to 1350 nm": 6.4}, "mean_interband_ε2_from_800_to_2500_nm": 17}, "structure": {"cell": {"a": 3.735, "b": 8.938, "c": 7.235}, "sites": [["Mg", "4c", 0, 0.0692, 0.25], ["Rh", "4c", 0, 0.7857, 0.25], ["Si", "8f", 0, 0.3566, 0.0422]], "relaxed_in": "r²SCAN", "starting_structure": "a calculated one from the Alexandria database"}, "ground_state": {"method": "r²SCAN", "program": "dft", "energy_above_hull_meV_per_atom": 40, "magnetic_order": "none"}, "notes_on_the_results": {"notes": ["The free electrons' plasma energy is 4.80 eV (4.9 along a, 3.8 along b and 5.5 along c). The plasmon is given for light polarised along c, where the crystal conducts best. That polarisation's ε₁ first rises through zero at 1.74 eV, but with an ε₂ of 12 that is too damped to count as a plasmon. The lowest zero that is sharp, or has little loss, is the plasmon at 19.00 eV.", "Up to 8 eV, the mean ε₂ of the transitions between bands has a local peak of 20 at 2.4 eV. For light polarised along c, the ε₂ of the transitions between bands is already over 1 at 0.3 eV, the lowest energy that is looked at, so no onset is given. A clear window, in which it stays under 1 just above the plasmon, is looked for only where the plasmon lies under 5 eV.", "At 633 nm, by axis, ε is 5.0 + 21i along a, 14 + 18i along b and 4.1 + 12i along c. Depending on the polarisation, it reflects 51% along a, 47% along b and 41% along c, a contrast of 10 points.", "The absorption of a small sphere of it in water has no strong, clear peak between 0.5 and 5 eV, but rises to 52 μm² per μm³ by 5 eV. The sphere's plasmon needs ε₁ near −3.5 and a small ε₂.", "From 3.72 eV to 4.93 eV, ε₁ is negative for one polarisation and positive for another, and that is the widest of several such stretches. But to count as hyperbolic it has to be larger in size than ε₂ in both, and no such range is 0.05 eV wide. Within that stretch it comes nearest at 4.16 eV, where ε is −0.59 + 12i along a, −2.3 + 15i along b and 2.0 + 12i along c."]}, "run_times": {"this_property": ["r²SCAN single point with independent-particle optics (8 atoms, 480 k-points, 240-point k-mesh for the optics, 84 bands, k·p interpolation between the k-points): 59 s on 4 vCPUs (AMD EPYC)."]}}